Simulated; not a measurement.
{"material": "amorphous InTaO₄ on monolayer MoS₂", "family": "amorphous insulators on monolayer channels", "design": {"channel": "MoS2", "host": "In", "guest": "Ta", "share": 0.5, "nitrogen": 0}, "what": "one periodic stack of amorphous InTaO₄ and monolayer MoS₂, with two interfaces", "formula": "In19Mo12Ta19H8O80S24", "method": "A stack is periodic, with one perfect trigonal prismatic sheet of 12 formula units between the two faces of a film of the insulator. The film was melted and quenched alone by the learned potential PET-MAD, with every mass set to 25 u, and four hydrogens on each face, which extra anions balance (two H₂O in an oxide). Restraints kept it within 21 Å, the anions apart, and each hydrogen on an anion near its face. That potential, with D3's dispersion, laid the sheet on the film and set the stack's height. Then r²SCAN+rVV10 relaxed its atoms for up to about eight steps at Γ, and r²SCAN at one other k-point lined up the sheet and the film's middle by the potentials at their atoms. The insulator's edges are medians over 6 cells of the glass alone, which PET-MAD quenched and r²SCAN relaxed. They are from PBE0 with 1/ε∞ of exact exchange, in one snapshot of PET-MAD's zero-point and 300 K vibrations. The sheet is cut from the 2H crystal, as r²SCAN+rVV10 relaxes that. Its edges are the free sheet's in HSE06, each moved as spin–orbit coupling moves r²SCAN's. The code is our DFT code, but for the crystal, the spin–orbit shifts and the glass's ε∞, which are VASP's.", "check_against_measurements": {"summary": "This method failed its check, against 20 barriers for holes by photoemission on MoS₂ and WS₂ of one or more layers. A change of insulator was 1.31 eV off (root mean square), where 0.5 was allowed and predicting no change gives 1.28. The values were 1.0 eV off, and the worst, one each of TiO₂ and ZnO, 2.5 eV. Three changes of channel on silica were 0.95 eV off, against 0.57. Six conduction edges by internal photoemission were from 0.4 eV too low to 1.4 eV too high. These figures are from before hydrogen was tethered to the anions in the melt. The channel's gap, which the barrier for electrons subtracts, is unchecked, as are the density, the permittivity and the bonds.", "properties": {}}, "caveats": ["The barriers rest on the dipoles of the film's faces, which the potential and the assumed amount of hydrogen set, and the standard errors leave that out. The potential feels no long-range field, and nothing keeps a film unpolarised. So a stack's barriers are for the film's middle, between faces whose own can differ by 2 eV. An insulator that is grown on a sheet may meet it quite differently, and its screening of the sheet's gap isn't included.", "A stack has a gap if r²SCAN gives it over 0.3 eV at its one k-point. The others are averaged in, and the mean is unsound if they are the majority.", "By our own rule, a cell is partly crystallised if its cations' strongest Bragg peak is over half a perfect crystal's. Glassy ones have 0.15 to 0.4 of it, and some lie between.", "The hybrid's gaps of these glasses can miss those of real films by about 2 eV either way. Silica's is 9.9 eV against a measured 8.9 (Afanas'ev and Stesmans, 2000).", "The quick quench leaves defects in some films, such as molecules of water, or silicon with under four anions."], "this_stack": {"electron_barrier_ev": 0.515, "hole_barrier_ev": 2.112, "r2scan_gap_at_one_k_point_ev": 1.933}, "mean_of_all_stacks": {"electron_barrier_ev": 0.655, "hole_barrier_ev": 1.969, "percent_with_a_gap": 100.0}, "partly_crystallised": false, "strongest_bragg_peak_of_the_cations": 0.317, "closest_pair_across_without_hydrogen": {"atoms": "S–O", "angstrom": 2.86}, "hydrogens_on_no_anion": 0, "oxygens_with_two_or_more_hydrogens": 1, "quench_ps": 15.6, "structure_from_learned_potential": {"lattice_angstrom": [[11.0, 0.0, 0.0], [-5.5, 9.526, 0.0], [0.0, 0.0, 26.166]], "sites_fractional": [["Mo", 0.1783, 0.6721, 0.0605], ["S", 0.8442, 0.3386, 0.0008], ["S", 0.8435, 0.34, 0.1196], ["Mo", 0.3446, 0.0054, 0.0607], ["S", 0.0117, 0.6729, 0.0011], ["S", 0.0105, 0.6722, 0.1194], ["Mo", 0.1772, 0.173, 0.0608], ["S", 0.8455, 0.8411, 0.0008], ["S", 0.844, 0.8394, 0.1194], ["Mo", 0.3445, 0.5063, 0.0606], ["S", 0.0111, 0.1738, 0.0015], ["S", 0.0104, 0.1737, 0.1202], ["Mo", 0.5108, 0.8391, 0.0602], ["S", 0.1781, 0.505, 0.0013], ["S", 0.1777, 0.5061, 0.1199], ["Mo", 0.5111, 0.3396, 0.0604], ["S", 0.1785, 0.0063, 0.0017], ["S", 0.1776, 0.0059, 0.12], ["Mo", 0.6774, 0.6728, 0.0596], ["S", 0.344, 0.3396, 0.0015], ["S", 0.3443, 0.3403, 0.1199], ["Mo", 0.8447, 0.0074, 0.0605], ["S", 0.51, 0.6724, 0.0006], ["S", 0.5118, 0.6731, 0.1195], ["Mo", 0.6775, 0.1731, 0.0603], ["S", 0.344, 0.8391, 0.0011], ["S", 0.3448, 0.839, 0.1201], ["Mo", 0.8437, 0.5052, 0.0598], ["S", 0.5102, 0.1721, 0.0011], ["S", 0.5115, 0.1732, 0.1199], ["Mo", 0.0114, 0.8397, 0.0604], ["S", 0.6768, 0.5055, 0.0003], ["S", 0.6793, 0.5081, 0.1189], ["Mo", 0.0104, 0.3395, 0.0606], ["S", 0.6783, 0.0069, 0.0012], ["S", 0.6773, 0.0068, 0.1197], ["O", 0.4352, 0.4266, 0.644], ["Ta", 0.2635, 0.999, 0.7694], ["In", 0.7864, 0.1614, 0.5031], ["O", 0.3232, 0.6677, 0.8178], ["O", 0.0079, 0.3122, 0.852], ["O", 0.0352, 0.6905, 0.675], ["O", 0.889, 0.036, 0.6563], ["O", 0.9923, 0.775, 0.5891], ["O", 0.5907, 0.3587, 0.4746], ["O", 0.8525, 0.9308, 0.7401], ["Ta", 0.4631, 0.2394, 0.427], ["O", 0.5004, 0.4451, 0.7878], ["In", 0.6867, 0.9049, 0.6927], ["O", 0.589, 0.6357, 0.3528], ["O", 0.2467, 0.2411, 0.7011], ["Ta", 0.8551, 0.2292, 0.7964], ["Ta", 0.1269, 0.9095, 0.3838], ["O", 0.5412, 0.8766, 0.3515], ["O", 0.1223, 0.3845, 0.4432], ["Ta", 0.6113, 0.6169, 0.623], ["In", 0.0081, 0.6519, 0.7499], ["In", 0.1594, 0.8961, 0.6442], ["O", 0.7229, 0.5282, 0.3032], ["O", 0.7959, 0.2172, 0.3523], ["Ta", 0.9377, 0.3149, 0.3981], ["O", 0.9738, 0.795, 0.3394], ["O", 0.0714, 0.2948, 0.6703], ["Ta", 0.5445, 0.3462, 0.2905], ["O", 0.1502, 0.8179, 0.7925], ["Ta", 0.6031, 0.7451, 0.5179], ["In", 0.4949, 0.0032, 0.5893], ["In", 0.5171, 0.8941, 0.8211], ["O", 0.5498, 0.329, 0.3664], ["O", 0.1337, 0.0634, 0.6125], ["O", 0.0417, 0.004, 0.5126], ["O", 0.2331, 0.8267, 0.4085], ["Ta", 0.3042, 0.446, 0.469], ["O", 0.5196, 0.5733, 0.5583], ["O", 0.8929, 0.1281, 0.4397], ["Ta", 0.2667, 0.4224, 0.6709], ["O", 0.0576, 0.0534, 0.3938], ["O", 0.9904, 0.6098, 0.4796], ["O", 0.5775, 0.693, 0.6805], ["In", 0.2196, 0.2352, 0.3531], ["O", 0.802, 0.4645, 0.5552], ["In", 0.4183, 0.9445, 0.4673], ["O", 0.0237, 0.1891, 0.7704], ["In", 0.1102, 0.182, 0.8435], ["In", 0.0595, 0.8066, 0.5149], ["O", 0.442, 0.039, 0.7938], ["O", 0.7689, 0.8257, 0.4058], ["O", 0.0991, 0.9698, 0.7177], ["O", 0.7438, 0.5691, 0.6412], ["O", 0.5898, 0.7219, 0.8133], ["O", 0.5551, 0.3905, 0.2189], ["O", 0.1575, 0.5259, 0.2888], ["In", 0.6642, 0.4172, 0.77], ["In", 0.9228, 0.9896, 0.5789], ["O", 0.2774, 0.331, 0.5231], ["O", 0.5384, 0.8962, 0.7422], ["In", 0.8577, 0.2211, 0.6429], ["In", 0.2595, 0.1418, 0.543], ["O", 0.7637, 0.6619, 0.5031], ["Ta", 0.9132, 0.9651, 0.4468], ["O", 0.7568, 0.324, 0.8081], ["Ta", 0.1441, 0.5138, 0.8388], ["O", 0.4121, 0.142, 0.5934], ["O", 0.0953, 0.5953, 0.8907], ["In", 0.8037, 0.801, 0.8002], ["Ta", 0.2708, 0.6778, 0.57], ["Ta", 0.0356, 0.1004, 0.7095], ["O", 0.8781, 0.4123, 0.6541], ["O", 0.3325, 0.6143, 0.3988], ["O", 0.7991, 0.1835, 0.7266], ["O", 0.3063, 0.8337, 0.6162], ["O", 0.0782, 0.5865, 0.5797], ["O", 0.3215, 0.5261, 0.7312], ["O", 0.3439, 0.0236, 0.6977], ["O", 0.7386, 0.0618, 0.8248], ["O", 0.9437, 0.95, 0.8507], ["O", 0.8347, 0.335, 0.4563], ["Ta", 0.5256, 0.7367, 0.3954], ["Ta", 0.7865, 0.5125, 0.4854], ["O", 0.5427, 0.8408, 0.4588], ["O", 0.5204, 0.1005, 0.4128], ["O", 0.509, 0.6025, 0.462], ["O", 0.1755, 0.1691, 0.9138], ["O", 0.5833, 0.2851, 0.7091], ["O", 0.365, 0.321, 0.2957], ["In", 0.1561, 0.6165, 0.4365], ["O", 0.2706, 0.4271, 0.8381], ["O", 0.7828, 0.5595, 0.4095], ["O", 0.2696, 0.5887, 0.5048], ["O", 0.5452, 0.1775, 0.2844], ["O", 0.2417, 0.1281, 0.8049], ["Ta", 0.4207, 0.5557, 0.7941], ["O", 0.8203, 0.6264, 0.7781], ["O", 0.4839, 0.8765, 0.8965], ["O", 0.3243, 0.0898, 0.4743], ["Ta", 0.7738, 0.6571, 0.3566], ["O", 0.0711, 0.2925, 0.343], ["O", 0.7247, 0.7975, 0.5899], ["O", 0.5789, 0.0769, 0.5193], ["O", 0.8873, 0.1661, 0.5693], ["In", 0.4098, 0.2278, 0.6627], ["O", 0.4883, 0.7978, 0.5582], ["O", 0.7783, 0.9236, 0.5054], ["O", 0.0062, 0.8424, 0.4418], ["O", 0.6371, 0.0501, 0.648], ["O", 0.2575, 0.8189, 0.5179], ["O", 0.2829, 0.5504, 0.62], ["O", 0.0403, 0.4951, 0.7802], ["O", 0.284, 0.0791, 0.362], ["O", 0.0148, 0.501, 0.378], ["In", 0.5895, 0.0808, 0.3415], ["In", 0.5664, 0.0902, 0.722], ["Ta", 0.9096, 0.5633, 0.6148], ["O", 0.3382, 0.3265, 0.4206], ["H", 0.1043, 0.3714, 0.3182], ["H", 0.1091, 0.5454, 0.3162], ["H", 0.4801, 0.3872, 0.1992], ["H", 0.2556, 0.5861, 0.2964], ["H", 0.9693, 0.9201, 0.8814], ["H", 0.2642, 0.1732, 0.9087], ["H", 0.5602, 0.9583, 0.9121], ["H", 0.0518, 0.5929, 0.9229]]}, "structure_after_r2scan": {"lattice_angstrom": [[11.0, 0.0, 0.0], [-5.5, 9.526, 0.0], [0.0, 0.0, 26.166]], "sites_fractional": [["Mo", 0.2239, 0.7178, 0.0634], ["S", 0.8901, 0.3837, 0.0032], ["S", 0.8898, 0.3848, 0.1227], ["Mo", 0.3906, 0.0509, 0.0642], ["S", 0.0581, 0.7184, 0.0034], ["S", 0.0562, 0.7171, 0.1227], ["Mo", 0.2224, 0.217, 0.0631], ["S", 0.8915, 0.8854, 0.0029], ["S", 0.8895, 0.8839, 0.1223], ["Mo", 0.3905, 0.5515, 0.0625], ["S", 0.0565, 0.2186, 0.0037], ["S", 0.056, 0.2174, 0.1229], ["Mo", 0.5566, 0.884, 0.0631], ["S", 0.2234, 0.5511, 0.0033], ["S", 0.2243, 0.551, 0.1227], ["Mo", 0.5571, 0.3843, 0.0626], ["S", 0.2253, 0.0507, 0.0045], ["S", 0.2228, 0.0509, 0.1234], ["Mo", 0.7237, 0.7178, 0.0622], ["S", 0.389, 0.383, 0.003], ["S", 0.3897, 0.3849, 0.1217], ["Mo", 0.8902, 0.0513, 0.0629], ["S", 0.5567, 0.7183, 0.0027], ["S", 0.5574, 0.7171, 0.1223], ["Mo", 0.7235, 0.2178, 0.063], ["S", 0.3897, 0.8851, 0.0043], ["S", 0.3906, 0.8836, 0.1235], ["Mo", 0.8901, 0.5508, 0.0626], ["S", 0.5558, 0.2162, 0.0035], ["S", 0.5581, 0.2189, 0.1229], ["Mo", 0.0572, 0.8845, 0.0632], ["S", 0.7234, 0.5506, 0.0026], ["S", 0.7242, 0.5519, 0.1219], ["Mo", 0.0565, 0.3844, 0.0633], ["S", 0.723, 0.0508, 0.0033], ["S", 0.7235, 0.0511, 0.1226], ["O", 0.421, 0.4136, 0.6432], ["Ta", 0.2462, 0.9843, 0.7681], ["In", 0.774, 0.1478, 0.5024], ["O", 0.3031, 0.6516, 0.8166], ["O", 0.989, 0.2963, 0.8516], ["O", 0.0195, 0.6765, 0.6745], ["O", 0.8751, 0.0209, 0.6559], ["O", 0.9765, 0.7599, 0.5882], ["O", 0.5791, 0.3453, 0.4739], ["O", 0.8382, 0.9177, 0.7404], ["Ta", 0.4522, 0.2269, 0.4255], ["O", 0.4822, 0.4309, 0.7884], ["In", 0.6726, 0.8921, 0.6929], ["O", 0.5795, 0.6246, 0.3518], ["O", 0.2319, 0.2274, 0.6996], ["Ta", 0.8386, 0.2139, 0.7961], ["Ta", 0.1167, 0.8976, 0.3834], ["O", 0.5291, 0.8648, 0.3514], ["O", 0.1105, 0.3722, 0.4422], ["Ta", 0.5973, 0.6028, 0.6225], ["In", 0.989, 0.6356, 0.7495], ["In", 0.1446, 0.8815, 0.6435], ["O", 0.7159, 0.5165, 0.3038], ["O", 0.7817, 0.2038, 0.3511], ["Ta", 0.9237, 0.3007, 0.3967], ["O", 0.965, 0.784, 0.3389], ["O", 0.0557, 0.2789, 0.6701], ["Ta", 0.536, 0.3369, 0.2889], ["O", 0.1325, 0.8033, 0.7913], ["Ta", 0.5907, 0.732, 0.5172], ["In", 0.4814, 0.9898, 0.5883], ["In", 0.4995, 0.88, 0.8196], ["O", 0.5401, 0.3162, 0.3655], ["O", 0.1227, 0.0493, 0.6102], ["O", 0.029, 0.9907, 0.5118], ["O", 0.2213, 0.813, 0.4082], ["Ta", 0.2919, 0.433, 0.4679], ["O", 0.506, 0.5601, 0.5575], ["O", 0.8813, 0.1152, 0.4386], ["Ta", 0.2521, 0.4082, 0.6702], ["O", 0.0473, 0.0407, 0.3937], ["O", 0.9784, 0.5962, 0.4787], ["O", 0.5645, 0.6806, 0.6797], ["In", 0.2089, 0.2226, 0.3518], ["O", 0.7888, 0.4498, 0.5546], ["In", 0.4062, 0.9307, 0.466], ["O", 0.0093, 0.177, 0.7703], ["In", 0.0958, 0.1692, 0.8442], ["In", 0.0473, 0.7922, 0.5142], ["O", 0.4263, 0.0277, 0.7923], ["O", 0.7578, 0.8113, 0.4064], ["O", 0.0843, 0.9562, 0.7157], ["O", 0.73, 0.5552, 0.6408], ["O", 0.5722, 0.7106, 0.8121], ["O", 0.5549, 0.3901, 0.2189], ["O", 0.1485, 0.5115, 0.2878], ["In", 0.6449, 0.4026, 0.7702], ["In", 0.9101, 0.9744, 0.5787], ["O", 0.2644, 0.3178, 0.5219], ["O", 0.5209, 0.8824, 0.7407], ["In", 0.8439, 0.2066, 0.6422], ["In", 0.2486, 0.1289, 0.5413], ["O", 0.7518, 0.6486, 0.5023], ["Ta", 0.9027, 0.9533, 0.4469], ["O", 0.7371, 0.3063, 0.8062], ["Ta", 0.1253, 0.4991, 0.8388], ["O", 0.4018, 0.1312, 0.5917], ["O", 0.0749, 0.5824, 0.8901], ["In", 0.7872, 0.7879, 0.8011], ["Ta", 0.2577, 0.6645, 0.5694], ["Ta", 0.0198, 0.0874, 0.7097], ["O", 0.8653, 0.3987, 0.6538], ["O", 0.3219, 0.6011, 0.3981], ["O", 0.7849, 0.167, 0.7258], ["O", 0.2929, 0.8198, 0.6158], ["O", 0.0647, 0.5742, 0.5787], ["O", 0.3066, 0.5122, 0.7304], ["O", 0.3292, 0.01, 0.6966], ["O", 0.7217, 0.0453, 0.8237], ["O", 0.9272, 0.937, 0.851], ["O", 0.8234, 0.3217, 0.4556], ["Ta", 0.5152, 0.7243, 0.3944], ["Ta", 0.7741, 0.4989, 0.4846], ["O", 0.5317, 0.8281, 0.4582], ["O", 0.5094, 0.0875, 0.4117], ["O", 0.4974, 0.5899, 0.4613], ["O", 0.1598, 0.151, 0.9139], ["O", 0.5689, 0.2736, 0.708], ["O", 0.3578, 0.3135, 0.2956], ["In", 0.143, 0.6013, 0.4352], ["O", 0.2523, 0.4134, 0.8379], ["O", 0.7716, 0.5459, 0.4093], ["O", 0.2582, 0.5774, 0.5039], ["O", 0.5354, 0.1678, 0.2822], ["O", 0.2223, 0.1138, 0.8024], ["Ta", 0.4028, 0.542, 0.794], ["O", 0.8018, 0.6125, 0.7772], ["O", 0.455, 0.8587, 0.8942], ["O", 0.3114, 0.076, 0.4725], ["Ta", 0.7648, 0.6457, 0.3564], ["O", 0.0582, 0.2773, 0.3424], ["O", 0.7121, 0.7826, 0.5887], ["O", 0.5662, 0.0635, 0.5183], ["O", 0.8751, 0.1521, 0.5686], ["In", 0.3949, 0.2137, 0.6614], ["O", 0.4758, 0.7843, 0.5579], ["O", 0.7664, 0.9116, 0.5053], ["O", 0.9949, 0.8298, 0.4412], ["O", 0.6232, 0.0378, 0.6472], ["O", 0.2468, 0.8085, 0.518], ["O", 0.2686, 0.5364, 0.6189], ["O", 0.0209, 0.4786, 0.78], ["O", 0.2747, 0.0682, 0.3619], ["O", 0.0021, 0.4866, 0.3767], ["In", 0.5748, 0.0682, 0.3395], ["In", 0.5523, 0.0788, 0.7213], ["Ta", 0.8959, 0.5493, 0.6142], ["O", 0.327, 0.3144, 0.4197], ["H", 0.0907, 0.3559, 0.3174], ["H", 0.0976, 0.5328, 0.3135], ["H", 0.493, 0.403, 0.1963], ["H", 0.2454, 0.5668, 0.298], ["H", 0.941, 0.9098, 0.8847], ["H", 0.2396, 0.1379, 0.909], ["H", 0.5256, 0.9404, 0.9119], ["H", 0.1144, 0.6496, 0.9176]]}, "definitions": "The barrier for holes is the channel's valence edge less the insulator's, and that for electrons is the insulator's conduction edge less the channel's. By our own rule, the glass's valence edge passes over one filled level for every 20 anions, which in oxides usually puts it 0.2 to 0.7 eV under the highest, and with nitrogen can put it further. Its conduction edge passes over up to as many empty levels that are spread over fewer than ten atoms.", "run_times": ["r²SCAN and HSE06 on the channel in our DFT code, 2 runs (3 to 12 atoms): 8 to 30 s each on 16 vCPUs (AMD EPYC, Intel Xeon).", "melt, quench and vibrations of the glass with PET-MAD, 6 runs (108 atoms): 1,815 to 2,124 s each on 4 vCPUs (AMD EPYC).", "r²SCAN relaxation of the glass in our DFT code, 6 runs (108 atoms): 241 to 476 s each on 16 vCPUs (AMD EPYC).", "levels of the glass in our DFT code, once with HSE06 and twice with dielectric-dependent PBE0, 6 runs (108 atoms): 308 to 527 s each on 16 vCPUs (AMD EPYC, Intel Xeon).", "melt and quench of the film with PET-MAD, 16 runs (126 atoms): 1,960 to 2,379 s each on 4 vCPUs (AMD EPYC).", "relaxation of the sheet on the film with PET-MAD and D3, 16 runs (162 atoms): 306 to 633 s each on 4 vCPUs (AMD EPYC, Intel Xeon).", "r²SCAN+rVV10 relaxation of the stack in our DFT code, 16 runs (162 atoms): 56 to 187 s each on 16 vCPUs (AMD EPYC, Intel Xeon)."]}